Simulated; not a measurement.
{"film": "amorphous silicon oxycarbide with 9% C and no H", "gas": "NO", "method": "Plane-wave PAW DFT in VASP 6.6.1, at Γ, in fixed periodic cells with one neutral molecule or atom of the gas. The learned potential PET-MAD-S 1.6, with D3, proposed the sites and paths, and chose the optimiser's steps. It knows no spin, so it was shown N₂ in place of NO. The search can therefore miss places where NO takes an electron from the film or reacts with it. Any structure here was then relaxed on r²SCAN+rVV10's own forces, with a cutoff of 400 eV and VASP's standard PAW datasets for most non-metals. Those settings also gave the vibrations, and leave multiple bonds such as N₂'s about 1% too long. Energies are single points at those structures, with more accurate datasets and a cutoff of 600 eV, in r²SCAN+rVV10, rev-vdW-DF2, PBE0-D3(BJ) and r²SCAN. The last lacks long-range dispersion, and any of them may prefer another site or path than the first's. NO is held in its doublet, and DFT tried it both ways round at each proposed place. Energies have no zero-point or thermal term, unless they say so.", "cells": "The film is modelled by 5 periodic cells, with no surface, which were chosen from 12 for a low energy and a wide gap. Each was built from chosen groups, with no dangling bond, by Wooten, Winer and Weaire's bond switching on our own rough springs, at a chosen 2.3 g/cm³, so its chemistry is assumed, and a deposited film has more defects. The learned potential PET-MAD-S 1.6 then relaxed each, with or without a brief anneal, and kept whichever of 50 or more local disturbances lowered it, and r²SCAN+rVV10 relaxed it to zero stress. This case tried 5 of them, with their atoms relaxed again in VASP.", "check_against_measurements": "This case has no verdict of its own. r²SCAN+rVV10's medians, with zero-point energy, were compared with measurements by marks that were set beforehand. Plain, melt-quenched amorphous SiO₂ passes, against silica glass. For He, Ne, H₂, O₂, Ar and N₂ the barriers to diffusion are off by 0.11 eV (14%) on average, and the permeabilities, at 200 to 1,000 °C, by a factor of 5. With Kr too, the permeabilities' activation energies are off by 0.16 eV (19%). Ar's barriers are too high, and O₂'s and N₂'s too low. SiO₂ of ordinary density that was built by bond switching is too open: its permeabilities are about 30 times too high, and their activation energies just miss their mark of 25%. A looser set of four barriers to diffusion, whose real films may differ from these cells, is off by 44%, and misses its mark of 35%. He's in amorphous ZrSiO₄ is within 1%, and water's is too low by under 10% in SiO₂ and by about a quarter in porous SiCOH, but H₂'s in hydrogenated carbon is six times too high. Against membranes that probably have pores or defects, with no mark, the activation energies of He and H₂ in SiC:H are six to eight times too high, and in the most methylated SiCOH, He's is about 20% too high and CO₂'s a third of the measured one. So a deposited film may pass a gas far more easily than these cells do.", "known_errors": "These are of the barrier to permeation in r²SCAN+rVV10, with percentages of the values' mean size. A case's cells scatter by 0.42 eV (37%) on average, as a standard deviation, so a median of five is itself rough. In cells of 22 films, nearly all of light elements, eight k-points or single points in a second code (our DFT code) each moved it by under 0.01 eV (under 1%) on average. Relaxing at the final settings moved it by 0.02 eV (1%), mostly through one cell that fell by a fifth. In the learned potential, eight copies of the cell with one molecule lowered it by 0.04 eV (3%) on average, and by up to 0.12 eV, in the 20 that converged. A harder search from another seed gave the same value, to 0.03 eV, in 24 of 28 cells, a lower one in two, a higher one in one, and no path in one. ", "film_alone": {"atoms_in_a_cell": {"Si": 42, "C": 10, "O": 64}, "density_g_per_cm3": 2.39, "median_gap_at_Γ_eV": {"r²SCAN+rVV10": 5.06, "rev-vdW-DF2": 4.44, "PBE0-D3(BJ)": 6.71, "r²SCAN": 5.12}}, "definitions": "A cell's path is the lowest that was found on which the gas can go on without end, in any one direction, through the periodic film. A window is a narrow place between two voids, and a top is a maximum of the energy along a path. The barrier to permeation is the highest top's energy minus the free gas's, and is negative where the whole path lies below that. The barrier to diffusion is that top's energy minus the cell's lowest site's, for a gas that has come to equilibrium among the sites. The gas has to stay whole, with no new covalent bond, though it may bind to a metal's ion, and H₂O, NH₃, HF and H₂ to any cation. Nothing here includes pinholes, cracks, grain boundaries, pores wider than a cell or transport after a reaction, any of which can carry far more in a real film. The potential searched the windows, dropping any hop in which the gas reacts, and it alone shows that a path joins up. DFT converged those of its tops that could be the highest, and their rivals, and then relaxed to both sides of the highest. A ring is a loop of the film's bonds at that top. The gas is followed in straight lines from the top to the minima on both sides, and may cross the smallest ring well before or after the top, which counts only if that ring is still whole. A larger ring is also named if one was found around the gas at the top. A top's lowest vibration is taken for the one along the path, and is left out. The gas's vibrations are harmonic, with the film held. One whose force constant is negative or under 0.05 eV/Å² is listed as soft, and is raised to that wherever it's used. The film's strain energy is that of its atoms as they stand, with the gas taken away, minus the relaxed film's. Two of the film's atoms count as bonded up to 0.33 Å beyond their covalent radii's sum, but not a metal to a metal, Si or Ge, nor two cations that only share an edge. A bond is listed as broken or made only if their distance also changes by more than 0.5 Å.", "cells_with_a_value": 5, "doubts": ["Some of these results are doubtful; see the notes after them."], "median_barrier_to_permeation_eV": {"r²SCAN+rVV10": 0.27, "rev-vdW-DF2": 0.44, "PBE0-D3(BJ)": 0.37, "r²SCAN": 0.51}, "methods_with_dispersion_agree_on_that": {"on_the_sign": true, "spread_eV": 0.17, "as_a_percent_of_r²SCAN+rVV10's": 63}, "median_barrier_to_diffusion_eV": {"r²SCAN+rVV10": 0.65, "rev-vdW-DF2": 0.79, "PBE0-D3(BJ)": 0.67, "r²SCAN": 0.65}, "r²SCAN+rVV10's_medians_with_the_gas's_zero-point_energy_eV": {"permeation": 0.32, "diffusion": 0.67}, "rough_permeability": {"about": "By transition-state theory at each cell's highest top alone: (kT/h) × (q_top/q_gas) × exp(−E/kT) × L²/(3V) ÷ RT. E is the barrier to permeation with no zero-point energy, L the path's repeat and V the cell's volume. q_top is the partition function of the gas's vibrations there, less the lowest, and q_gas the free ideal gas's in a unit volume, both from the bottoms of their wells. Every method takes r²SCAN+rVV10's vibrations. For a dilute gas, the flux through a film is this times the difference in pressure, divided by the thickness. It leaves out other paths and tops, tunnelling, the film's own motion and any change in the film on heating. It's therefore uncertain by a power of ten at best, and by many where the barrier is high, the film is cold or the cells differ.", "median_log10_of_mol_per_m_s_Pa": {"25 °C": {"r²SCAN+rVV10": -20.8, "rev-vdW-DF2": -23.8, "PBE0-D3(BJ)": -22.5, "r²SCAN": -24.9}, "200 °C": {"r²SCAN+rVV10": -18.8, "rev-vdW-DF2": -20.7, "PBE0-D3(BJ)": -19.9, "r²SCAN": -21.4}, "400 °C": {"r²SCAN+rVV10": -17.7, "rev-vdW-DF2": -19.0, "PBE0-D3(BJ)": -18.5, "r²SCAN": -19.5}, "900 °C": {"r²SCAN+rVV10": -16.5, "rev-vdW-DF2": -17.2, "PBE0-D3(BJ)": -16.9, "r²SCAN": -17.5}}, "r²SCAN+rVV10's_in_each_cell": {"25 °C": [-51.9, -11.6, -17.4, -23.5, -20.8], "200 °C": [-38.7, -12.7, -16.6, -20.5, -18.8], "400 °C": [-31.9, -13.1, -16.1, -18.9, -17.7], "900 °C": [-25.0, -13.4, -15.5, -17.2, -16.5]}}, "by_cell": {"cell 1": {"search": "The potential tried 71 windows and relaxed 14 hops among 32 sites, in 17,678 force calls. The path repeats after 11.7 Å. DFT was run at 1 of its 2 tops, and at 0 of rival paths.", "highest_top": {"energy_above_the_free_gas_eV": {"r²SCAN+rVV10": 2.05, "rev-vdW-DF2": 2.15, "PBE0-D3(BJ)": 2.23, "r²SCAN": 2.36}, "r²SCAN+rVV10": {"it_is": "a converged saddle", "zero-point_energy_above_the_free_gas's_eV": 0.07, "gas's_wavenumbers_per_cm": [240, 290, 310, 400, 1930], "gas's_bonds_Å": [1.166], "nearest_contacts_Å": "O···O 2.27, N···O 2.35, O···O 2.40, N···O 2.43, N···Si 2.51, N···O 2.52", "gas's_Bader_charge": -0.09, "gas's_share_of_its_free_spin": 0.91, "from_its_centre_to_the_untouched_film's_nearest_atom_Å": 1.6, "film's_largest_move_Å": "O 0.77", "film's_strain_energy_eV": 0.9, "film's_bonds_changed": "none", "gas's_atoms_from_its_centre_Å": "N 0.02 0.50 0.37; O -0.02 -0.43 -0.33", "film's_atoms_within_4_Å_of_that_centre": "O 1.17 -0.98 1.80; O 0.83 1.16 -1.91; O -2.19 -0.35 -0.99; Si -0.39 -1.02 2.32; O 2.52 0.67 0.12; O -1.69 2.20 0.65; C -2.26 -0.49 1.73; Si 2.18 1.57 -1.16; Si 2.61 -0.41 1.31; Si -2.92 -1.22 0.19; O -0.32 -3.04 -0.92; Si -2.65 1.32 1.62; Si -0.18 2.15 -2.65; Si -2.73 0.64 -2.16; O -0.25 0.07 3.57; O -1.47 1.21 -3.05; Si 0.11 -3.58 0.55; C -0.56 -2.95 2.23; O 2.13 3.10 -0.71; Si -2.10 3.18 -0.59; O 3.42 -1.67 0.73; C -0.60 3.62 -1.53"}}, "barrier_to_diffusion_eV": {"r²SCAN+rVV10": 2.43, "rev-vdW-DF2": 2.47, "PBE0-D3(BJ)": 2.54, "r²SCAN": 2.49}, "the_step_across_that_top_in_r²SCAN+rVV10": {"gas's_move_Å": 8.1, "film's_largest_move_Å": 0.0, "smallest_ring_found_that_the_gas_passes_through": "Si₆CO₅", "top_above_the_minima_on_its_two_sides,_at_the_relaxations'_settings_eV": [2.44, 2.39]}}, "cell 2": {"search": "The potential tried 62 windows and relaxed 18 hops among 86 sites, in 12,990 force calls. The path repeats after 11.6 Å. DFT was run at 5 of its 5 tops, and at 0 of rival paths.", "highest_top": {"energy_above_the_free_gas_eV": {"r²SCAN+rVV10": -0.21, "rev-vdW-DF2": -0.14, "PBE0-D3(BJ)": -0.16, "r²SCAN": -0.02}, "r²SCAN+rVV10": {"it_is": "the highest of a few structures that were relaxed across the path, as no saddle converged near the proposed one", "zero-point_energy_above_the_free_gas's_eV": 0.02, "gas's_wavenumbers_per_cm": [70, 80, 110, 140, 1980], "gas's_bonds_Å": [1.165], "nearest_contacts_Å": "N···O 2.87, N···O 2.95, N···O 2.96, O···O 3.09, N···O 3.13, O···Si 3.36", "gas's_Bader_charge": 0.0, "gas's_share_of_its_free_spin": 0.99, "from_its_centre_to_the_untouched_film's_nearest_atom_Å": 2.82, "film's_largest_move_Å": "O 0.03", "film's_strain_energy_eV": 0.0, "film's_bonds_changed": "none", "gas's_atoms_from_its_centre_Å": "N -0.36 0.49 -0.12; O 0.31 -0.43 0.10", "film's_atoms_within_4_Å_of_that_centre": "O 0.04 0.97 2.68; O -0.53 -0.91 -2.72; O -2.31 -1.83 -0.88; O 2.81 0.85 -1.19; O 0.70 2.16 -2.30; Si 1.65 0.88 2.88; O 2.58 1.64 1.78; Si -1.94 -1.64 -2.46; Si 2.26 2.23 -1.83; O 2.13 -0.67 2.98; Si -1.31 1.34 3.52"}}, "barrier_to_diffusion_eV": {"r²SCAN+rVV10": 0.14, "rev-vdW-DF2": 0.19, "PBE0-D3(BJ)": 0.14, "r²SCAN": 0.12}}, "cell 3": {"search": "The potential tried 71 windows and relaxed 19 hops among 53 sites, in 16,032 force calls. The path repeats after 11.5 Å. DFT was run at 1 of its 4 tops, and at 0 of rival paths.", "highest_top": {"energy_above_the_free_gas_eV": {"r²SCAN+rVV10": 0.08, "rev-vdW-DF2": 0.24, "PBE0-D3(BJ)": 0.16, "r²SCAN": 0.33}, "r²SCAN+rVV10": {"it_is": "a converged saddle", "zero-point_energy_above_the_free_gas's_eV": 0.04, "gas's_wavenumbers_per_cm": [120, 160, 170, 210, 1980], "gas's_bonds_Å": [1.165], "nearest_contacts_Å": "N···O 2.52, O···O 2.64, O···O 2.69, O···O 2.98, O···O 3.07, O···Si 3.15", "gas's_Bader_charge": -0.02, "gas's_share_of_its_free_spin": 0.97, "from_its_centre_to_the_untouched_film's_nearest_atom_Å": 2.42, "film's_largest_move_Å": "O 0.18", "film's_strain_energy_eV": 0.09, "film's_bonds_changed": "none", "gas's_atoms_from_its_centre_Å": "N 0.53 0.24 -0.22; O -0.46 -0.21 0.19", "film's_atoms_within_4_Å_of_that_centre": "O -0.98 1.01 -2.09; O 0.92 -2.36 0.81; O 0.40 0.96 2.45; O -0.01 -2.72 -1.50; O -2.28 1.34 1.98; Si -0.05 -3.32 0.01; O 2.40 -0.75 2.20; Si -0.98 1.63 2.91; Si 1.62 -2.16 2.21; O 1.20 -0.07 -3.33; Si -0.32 0.50 -3.50; Si -2.35 1.89 -1.92; Si 1.82 0.49 3.08; O -3.06 1.91 -0.44; O -0.80 3.62 0.36; O 0.36 -1.98 3.24; O -1.53 -3.61 0.61"}}, "barrier_to_diffusion_eV": {"r²SCAN+rVV10": 0.43, "rev-vdW-DF2": 0.54, "PBE0-D3(BJ)": 0.44, "r²SCAN": 0.46}, "the_step_across_that_top_in_r²SCAN+rVV10": {"gas's_move_Å": 3.0, "film's_largest_move_Å": 0.1, "smallest_ring_found_that_the_gas_passes_through": "Si₉O₉", "top_above_the_minima_on_its_two_sides,_at_the_relaxations'_settings_eV": [0.27, 0.13]}}, "cell 4": {"search": "The potential tried 71 windows and relaxed 11 hops among 48 sites, in 13,379 force calls. The path repeats after 11.8 Å. DFT was run at 1 of its 4 tops, and at 0 of rival paths. It found a dip beside the highest, and so searched on beyond that.", "highest_top": {"energy_above_the_free_gas_eV": {"r²SCAN+rVV10": 0.42, "rev-vdW-DF2": 0.55, "PBE0-D3(BJ)": 0.55, "r²SCAN": 0.69}, "r²SCAN+rVV10": {"it_is": "a converged saddle", "zero-point_energy_above_the_free_gas's_eV": 0.05, "gas's_wavenumbers_per_cm": [150, 180, 180, 290, 1990], "gas's_bonds_Å": [1.163], "nearest_contacts_Å": "O···O 2.50, O···O 2.58, N···O 2.60, O···O 2.80, N···O 2.84, O···O 2.88", "gas's_Bader_charge": -0.02, "gas's_share_of_its_free_spin": 0.96, "from_its_centre_to_the_untouched_film's_nearest_atom_Å": 2.29, "film's_largest_move_Å": "O 0.26", "film's_strain_energy_eV": 0.19, "film's_bonds_changed": "none", "gas's_atoms_from_its_centre_Å": "N 0.21 -0.45 0.38; O -0.18 0.39 -0.33", "film's_atoms_within_4_Å_of_that_centre": "O -1.97 0.86 1.36; O 2.34 0.69 -0.76; O -0.82 -1.97 -1.47; O 1.03 -0.72 -2.60; O 0.51 1.51 2.41; Si 2.37 -0.67 -1.67; Si -1.09 1.56 2.53; Si -0.50 -1.23 -2.89; O -2.89 0.78 -1.23; O 2.78 -1.78 -0.51; O -0.63 3.33 -0.01; Si -3.15 1.21 0.28; O -1.76 -0.23 -3.27; Si 3.57 1.01 0.26; Si -2.05 -2.97 -1.13; O 2.89 2.08 1.32; Si 2.07 1.84 2.72; O -3.28 -1.93 -0.89"}}, "barrier_to_diffusion_eV": {"r²SCAN+rVV10": 0.8, "rev-vdW-DF2": 0.91, "PBE0-D3(BJ)": 0.88, "r²SCAN": 0.87}, "the_step_across_that_top_in_r²SCAN+rVV10": {"gas's_move_Å": 2.9, "film's_largest_move_Å": 0.2, "smallest_ring_found_that_the_gas_passes_through": "Si₈CO₇", "top_above_the_minima_on_its_two_sides,_at_the_relaxations'_settings_eV": [0.02, 0.73]}}, "cell 5": {"search": "The potential tried 71 windows and relaxed 16 hops among 57 sites, in 14,287 force calls. The path repeats after 11.7 Å. DFT was run at 1 of its 6 tops, and at 0 of rival paths.", "highest_top": {"energy_above_the_free_gas_eV": {"r²SCAN+rVV10": 0.27, "rev-vdW-DF2": 0.44, "PBE0-D3(BJ)": 0.37, "r²SCAN": 0.51}, "r²SCAN+rVV10": {"it_is": "a converged saddle", "zero-point_energy_above_the_free_gas's_eV": 0.05, "gas's_wavenumbers_per_cm": [110, 190, 220, 260, 1950], "gas's_bonds_Å": [1.169], "nearest_contacts_Å": "N···O 2.46, N···O 2.53, O···Si 2.75, N···O 2.75, N···O 2.85, N···Si 2.89", "gas's_Bader_charge": -0.01, "gas's_share_of_its_free_spin": 0.97, "from_its_centre_to_the_untouched_film's_nearest_atom_Å": 2.35, "film's_largest_move_Å": "O 0.14", "film's_strain_energy_eV": 0.12, "film's_bonds_changed": "none", "gas's_atoms_from_its_centre_Å": "N 0.20 0.53 -0.26; O -0.18 -0.46 0.23", "film's_atoms_within_4_Å_of_that_centre": "O 2.35 -0.66 -0.47; O -2.21 1.15 0.21; Si -1.79 1.12 1.78; O 0.42 -0.78 -2.67; O -0.33 1.57 2.33; Si 1.81 -1.22 -1.90; O 1.75 0.14 2.54; O -2.15 -0.31 2.44; O 1.35 -2.75 -1.60; Si 0.63 0.89 3.45; O 1.98 2.73 1.65; Si 3.84 -0.66 0.24"}}, "barrier_to_diffusion_eV": {"r²SCAN+rVV10": 0.65, "rev-vdW-DF2": 0.79, "PBE0-D3(BJ)": 0.67, "r²SCAN": 0.65}, "the_step_across_that_top_in_r²SCAN+rVV10": {"gas's_move_Å": 5.2, "film's_largest_move_Å": 0.1, "smallest_ring_found_that_the_gas_passes_through": "Si₁₀CO₉", "top_above_the_minima_on_its_two_sides,_at_the_relaxations'_settings_eV": [0.57, 0.63]}}}, "notes_on_the_results": {"doubts": ["The relaxations from the two sides of cell 2's highest top ended in about the same place, so DFT hasn't shown what it joins.", "In r²SCAN+rVV10 the gas stops in a dip beside cell 4's highest top, and the top beyond that dip wasn't found, so the value is only a lower bound for that path."]}, "run_times": ["r²SCAN+rVV10 relaxation and vibrations of the free gas, in VASP (2 atoms): 623 s on 16 vCPUs (Intel Xeon).", "single points in r²SCAN+rVV10, then rev-vdW-DF2, then r²SCAN, then PBE0-D3(BJ), in VASP, 16 runs (2 to 118 atoms): 379 to 3,853 s each on 16 vCPUs (AMD EPYC, Intel Xeon).", "r²SCAN+rVV10 relaxation of the film alone, in VASP, 6 runs (116 atoms): 166 to 534 s each on 16 vCPUs (AMD EPYC, Intel Xeon).", "the search for sites and paths with the learned potential PET-MAD-S 1.6, 5 runs (118 atoms): 1,599 to 3,761 s each on 16 vCPUs (AMD EPYC, Intel Xeon).", "r²SCAN+rVV10 relaxation of the gas at a site, in VASP, 40 runs (118 atoms): 328 to 3,512 s each on 16 vCPUs (AMD EPYC, Intel Xeon).", "r²SCAN+rVV10 search for the saddle at a top, in VASP, 19 runs (118 atoms): 824 to 16,129 s each on 16 vCPUs (AMD EPYC, Intel Xeon).", "r²SCAN+rVV10 relaxations from both sides of the highest top, in VASP, 5 runs (118 atoms): 3,542 to 6,182 s each on 16 vCPUs (AMD EPYC, Intel Xeon).", "single points in r²SCAN+rVV10, in VASP, 10 runs (116 atoms): 273 to 508 s each on 16 vCPUs (AMD EPYC, Intel Xeon).", "r²SCAN+rVV10 vibrations of the gas in the held film, in VASP, 10 runs (118 atoms): 1,606 to 3,322 s each on 16 vCPUs (AMD EPYC, Intel Xeon)."]}